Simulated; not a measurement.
{"title": "Diffusion of K through HfB₂, by Hf vacancies", "series": ["Guests in HfB₂, on the Hf site", "K in conducting borides, oxides and phosphides, on a metal's site"], "method": "Plane-wave PAW DFT in our DFT code, in a neutral periodic cell of the ideal crystal, of fixed size, at 0 K, with no zero-point energy or spin–orbit coupling. The learned potential PET-OMat-S 1.0 proposed starting structures, and gives none of the values. r²SCAN relaxed them with quicker settings: a 2×2×2 k-mesh, a smearing of 0.2 eV, coarser grids, larger cores for a host's late metals, and plane waves that fade out around 390 eV. r²SCAN's energies are single points at those structures, on a 5×5×5 mesh (interpolated from a coarser one) with that cutoff at 390 eV and a search for lower electronic and magnetic states, and are extrapolated from a smearing of 0.1 eV to none. PBEsol, RPBE and optB86b-vdW gave single points on the coarse mesh, with spin only where r²SCAN has moments and with those structures stretched to each one's own lattice, and take r²SCAN's correction for the mesh.", "search": "The potential found 7 forms and tried 36 paths between them. r²SCAN then made 8 relaxations, screened the saddles that could matter by single points, and made 3 climbing-image elastic bands, from bent starts. No saddle's vibrations were calculated. The search allows one vacancy, within 5.7 Å of the guest, and at most one host atom on a wrong site, so it leaves out clusters of vacancies. This is diffusion through the perfect lattice, while in a real film grain boundaries are often much faster.", "definitions": "The migration barrier is the highest saddle of the lowest path found on which the guest can travel without end, over the defect's lowest form. The pair has to travel as a whole, so the vacancy must also get round the guest, or leave it and come back. A binding energy is positive where the two attract. The activation energies are the highest saddle over the lone guest on its site, with and without the cost of making the vacancy, and hold at low temperature while few guests are paired. But where a vacancy costs less than the binding energy, most guests on these sites are paired in equilibrium, so the one with equilibrium vacancies counts from the pair, and equals the migration barrier. Clusters aren't allowed for. A guest that prefers another sort of site has to pay that difference too. A removed host atom goes to a reservoir at either of two limits. Each is where the host meets that pure element (hexagonal close-packed Hf; α-rhombohedral B) or, if that comes first, where the other element's vacancies cost nothing. Each method has its own limits, which are named as in r²SCAN. These are outer bounds, which ignore antisites, the host's other compounds and any that the guest would form. A relaxation volume is by how much the defect would swell the crystal at a fixed shape (which the bulk modulus also assumes), and directions are on the conventional cell's three axes.", "known_errors": "Against measurements, the main method's activation energies with equilibrium vacancies, taken at a pure element's chemical potential or midway between the two and not at these records' narrower limits, were 51% off on average (2.25 eV, and at worst 101% too high, for Mo in MoSi₂) for 10 cases in TiC, ZrC, NbC, NiAl, MoSi₂, TiSi₂, CoSi₂ and TiN, and 9 were too high. That misses our mark for the values. The other functionals erred alike. The cell's size and the search's limits explain a part. The rest, which wasn't tested, is probably that real samples are off stoichiometry, and diffuse by clusters of defects or along boundaries. So diffusion in a real film may be many decades faster. The barrier wasn't checked apart from the other terms. In tests, a final mesh 1.6 times as dense moved 9 barriers by 0.01 eV on average (0.4% of their size, and 0.03 eV at most), and 21 vacancies' formation energies by 0.03 eV on average (1.4% of their size, and 0.13 eV at most). Cells of twice the size moved 14 barriers by 0.09 eV on average (3.0% of their size, and 0.39 eV at most), and 12 vacancies' formation energies by 0.07 eV on average (2.3% of their size, and 0.29 eV at most). VASP in our DFT code's place moved 7 barriers by 0.01 eV on average (0.3% of their size, and 0.02 eV at most), and 4 vacancies' formation energies by 0.01 eV on average (0.3% of their size, and 0.02 eV at most). The search can miss a lower path or form. Of 53 routes that a test searched again, twice as hard and with other potentials, 4 ended with a saddle or a resting form over 0.1 eV lower, and 2 with one that much higher, by up to 23% of the barrier. Binding energies are less sure in proportion. The denser mesh moved 7 of them by 0.03 eV on average (9% of their size, and 0.06 eV at most), and the larger cells moved 10 by 0.04 eV (10%, and 0.14 eV at most).", "doubts": ["Some of these results are doubtful; see the notes after them."], "host": {"name": "HfB₂", "structure": "AlB₂ type", "space_group": "P6/mmm (191)", "r²SCAN lattice constants, Å": [3.137, 3.137, 3.479], "r²SCAN bulk modulus, GPa": 258, "supercell": "192 sites, at least 12.55 Å from their images", "formation energy, eV per atom": {"r²SCAN": -1.07, "PBEsol": -1.08, "RPBE": -0.98, "optB86b-vdW": -1.04}, "r²SCAN mean Bader charges, e": {"Hf": 1.7, "B": -0.85}, "r²SCAN chemical potentials, in eV from the pure elements'": {"Hf-rich": {"Hf": 0.0, "B": -1.6}, "B-rich": {"Hf": -3.21, "B": 0.0}}}, "values": {"migration barrier, eV": {"r²SCAN": 5.4, "PBEsol": 5.44, "RPBE": 5.26, "optB86b-vdW": 5.34}, "vacancy's formation energy, eV": {"against pure Hf": {"r²SCAN": 4.62, "PBEsol": 5.1, "RPBE": 4.33, "optB86b-vdW": 4.76}, "Hf-rich": {"r²SCAN": 4.62, "PBEsol": 5.1, "RPBE": 4.33, "optB86b-vdW": 4.76}, "B-rich": {"r²SCAN": 1.41, "PBEsol": 1.86, "RPBE": 1.39, "optB86b-vdW": 1.63}}, "activation energy with equilibrium vacancies, eV": {"Hf-rich": {"r²SCAN": 10.6, "PBEsol": 11.1, "RPBE": 10.07, "optB86b-vdW": 10.6}, "B-rich": {"r²SCAN": 7.39, "PBEsol": 7.87, "RPBE": 7.13, "optB86b-vdW": 7.48}}, "binding energy of the lowest pair, eV": {"r²SCAN": -0.58, "PBEsol": -0.56, "RPBE": -0.48, "optB86b-vdW": -0.51}, "activation energy at a fixed concentration of vacancies, eV": {"r²SCAN": 5.98, "PBEsol": 6.0, "RPBE": 5.74, "optB86b-vdW": 5.85}, "r²SCAN binding energy of a pair 5.43 Å apart, eV": -0.58, "the path's highest hop that moves the guest": {"in which": "the guest moves 2.79 Å", "its top over the lowest pair, eV": {"r²SCAN": 1.99, "PBEsol": 1.99, "RPBE": 1.95, "optB86b-vdW": 2.02}}, "directions": "That barrier is for travel within the (0 0 1) plane or any equivalent. A vacancy that goes further than 5.7 Å from the guest wasn't tried, and might open more directions at that barrier.", "migration barrier in all three dimensions (an upper bound), eV": {"r²SCAN": 8.74, "PBEsol": 8.88, "RPBE": 8.29, "optB86b-vdW": 8.68}, "agreement": "r²SCAN, PBEsol, RPBE and optB86b-vdW put the migration barrier from 5.26 to 5.44 eV, a spread of 3% of r²SCAN's value."}, "rates": {"about": "Each is log₁₀ of a rate in s⁻¹, as ν exp(−E/kT) with that functional's energy. ν is 3.9 THz, the frequency in a sine-shaped well of the limiting hop's r²SCAN height, length and mass. That leaves out the entropy and the number of equivalent hops, which can add two or more decades, and an error of 0.1 eV is 0.75 decades at 400 °C.", "one pair's passages over the highest saddle": {"100 °C": {"r²SCAN": -60.4, "PBEsol": -60.9, "RPBE": -58.5, "optB86b-vdW": -59.5}, "400 °C": {"r²SCAN": -27.9, "PBEsol": -28.2, "RPBE": -26.8, "optB86b-vdW": -27.4}, "800 °C": {"r²SCAN": -12.8, "PBEsol": -13.0, "RPBE": -12.1, "optB86b-vdW": -12.5}}}, "the lowest form, in r²SCAN": {"form": "The guest is on a site of Hf, 0.01 Å from its centre. Empty site: Hf (5.4 Å from the guest).", "guest's nearest atoms' distances, Å": {"B": [2.56, 2.56, 2.56, 2.56, 2.57, 2.57, 2.57, 2.57, 2.57, 2.57, 2.58, 2.58], "Hf": [3.13, 3.13, 3.14, 3.15, 3.15, 3.15]}, "guest's Bader charge, e": 0.5, "guest's Bader volume, Å³": 11.5, "guest's moment, μB": 0.0, "relaxation volume, Å³": 5.1, "atoms around the guest (x y z from it, Å)": "B -1.59 0.91 1.79; B -0.01 -1.83 -1.80; B 0.00 -1.83 1.80; B -1.59 0.91 -1.80; B 1.59 -0.91 1.79; B 0.01 1.84 1.79; B 1.59 -0.91 -1.79; B 0.01 1.84 -1.79; B 1.59 0.92 1.79; B 1.59 0.92 -1.79; B -1.59 -0.92 1.80; B -1.59 -0.92 -1.81; Hf -1.56 2.72 0.00; Hf 1.57 -2.71 0.00; Hf 3.14 0.00 0.00; Hf 1.57 2.72 0.00; Hf -1.59 -2.72 0.00; Hf -3.15 -0.02 0.00"}, "the highest saddle, in r²SCAN": {"on a hop in which": "an atom of Hf moves 3.12 Å", "that atom's nearest atoms' distances, Å": {"B": [2.17, 2.17, 2.3, 2.3, 2.76, 2.76, 2.77, 2.77], "K": [2.42]}, "guest's nearest atoms' distances, Å": {"Hf": [2.42, 3.08, 3.08, 3.09, 3.09], "B": [2.53, 2.53, 2.54, 2.54, 2.54, 2.54, 2.59, 2.59, 2.59, 2.59, 2.82, 2.82]}, "guest's Bader charge, e": 0.45, "guest's Bader volume, Å³": 11.2, "guest's moment, μB": 0.0, "relaxation volume, Å³": 9.4, "atoms around the guest (x y z from it, Å)": "Hf 0.00 -2.42 0.00; B 0.00 1.77 -1.81; B 0.00 1.77 1.81; B -1.58 0.84 -1.81; B -1.58 0.84 1.81; B 1.58 0.84 -1.81; B 1.58 0.84 1.81; B -1.56 -1.02 -1.80; B -1.56 -1.02 1.80; B 1.56 -1.02 -1.80; B 1.56 -1.02 1.80; B 0.00 -1.87 -2.10; B 0.00 -1.87 2.10; Hf 1.57 2.65 0.00; Hf -1.57 2.65 0.00; Hf 3.09 -0.12 0.00; Hf -3.09 -0.11 0.00"}, "path": {"about": "Energies here are r²SCAN's with the quicker settings, over form A, which is the lowest with the final ones. These hops can be repeated without end, and each round advances the guest by 1.57 Å along [0 1 0] on average.", "forms": {"A": {"energy, eV": 0.0, "form": "The guest is on a site of Hf, 0.01 Å from its centre. Empty site: Hf (5.4 Å from the guest)."}, "B": {"energy, eV": -0.02, "form": "The guest is on a site of Hf, 0.17 Å from its centre. Empty site: Hf (3.0 Å from the guest)."}}, "hops": [{"from": "B", "to": "B", "in which": "an atom of Hf moves 3.12 Å", "top, eV": 5.37}, {"from": "B", "to": "B", "in which": "the guest moves 2.79 Å", "top, eV": 1.97}]}, "notes_on_the_results": {"doubts": ["In r²SCAN the guest and a vacancy on the Hf sites still repel by 0.58 eV when 5.43 Å apart. If that comes from the cell's size, that site's solution, binding and activation energies are off by up to as much."]}, "run_times": ["r²SCAN relaxation of the perfect supercell, in our DFT code (192 atoms): 156 s on 16 vCPUs (AMD EPYC).", "r²SCAN single points at the full cutoff, on the fine mesh with a search for lower electronic states, and on the coarse mesh, in our DFT code, 2 runs (191 to 192 atoms): 618 to 820 s each on 32 vCPUs (AMD EPYC, Intel Xeon).", "single points in PBEsol, RPBE, optB86b-vdW, in our DFT code, 2 runs (191 to 192 atoms): 311 to 330 s each on 8 vCPUs (AMD EPYC).", "relaxations of a reference crystal or molecule in each functional, in our DFT code, 8 runs (2 to 36 atoms): 7 to 49 s each on 8 vCPUs (AMD EPYC).", "a search for forms and paths with the learned potential PET-OMat-S 1.0, which only proposes structures (191 atoms): 912 s on 8 vCPUs (AMD EPYC).", "a stretch of the search for the lowest path, which is many r²SCAN relaxations and elastic bands, in our DFT code (191 atoms): 109 s on one H100.", "r²SCAN single points at the full cutoff, on the fine mesh with a search for lower electronic states, and on the coarse mesh, in our DFT code, 6 runs (191 to 192 atoms): 41 to 45 s each on one H100.", "single points in PBEsol, RPBE, optB86b-vdW, in our DFT code, 2 runs (191 to 192 atoms): 16 to 35 s each on one H100.", "a search for single sites' forms with the learned potential PET-OMat-S 1.0, which only proposes structures, 2 runs (191 to 192 atoms): 126 to 1,089 s each on 4 vCPUs (AMD EPYC).", "r²SCAN relaxations of one site, in our DFT code, 2 runs (191 to 192 atoms): 166 to 230 s each on 8 vCPUs (AMD EPYC, AMD EPYC 9755)."]}